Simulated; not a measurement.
{"formula": "AgCrTiSe4", "space_group": "Ima2", "property": "magnetic ground state among collinear orders", "method": {"name": "r²SCAN", "program": "dft", "known_error": "On insulators without a U in our tests, it told rightly whether a magnet has a net moment or is an antiferromagnet in 124 of 135, missed measured ordered moments by 0.4 μB on average, and gave an order to 9 of 22 that really have none. Its competing phases and elements may have used one too. Put on one zero, their energies agreed within 0.13 meV per atom in nine of ten, but about one magnetic run in fifty ended in another state."}, "notes": ["The moments are spins alone, and a site's is that within a sphere whose radius is about 0.4 of its atom's shortest bond.", "A label such as Se1 counts that element's sites, in the structure's order."], "caution": "Some of these results are doubtful; see the notes after them.", "structure": {"cell": {"a": 7.717, "b": 10.744, "c": 7.555}, "sites": [["Ag", "4b", 0.25, 0.1236, 0], ["Cr", "4a", 0, 0, 0.4944], ["Ti", "4b", 0.25, 0.746, 0.2248], ["Se", "4b", 0.25, 0.5104, 0.2183], ["Se", "4b", 0.25, 0.5143, 0.7736], ["Se", "8c", 0.0214, 0.7386, 0.9888]], "relaxed_in": "r²SCAN", "starting_structure": "a calculated one, made by putting other elements into a structure from the Materials Project or the Crystallography Open Database and relaxing it with the learned potential PET-OMat"}, "values": {"magnetic_order": "antiferromagnetic", "kind_of_order_is_decided_in_this_method": true, "net_moment_μB_per_formula_unit": 0.0, "site_moments_μB": {"Cr": [2.94, -2.94], "Se1": [0.06, -0.06], "Se2": [0.07, -0.07], "Se3": [0.03, -0.03]}, "list_of_orders": [{"order": "the ground state's order (spins opposed in none of the Cr–Cr pairs at 3.86 Å and all at 6.57 Å)", "energy_meV_per_magnetic_atom": -4.4}, {"order": "spins opposed in none of the Cr–Cr pairs at 3.86 Å and half at 6.57 Å", "energy_meV_per_magnetic_atom": -2.7}, {"order": "parallel spins", "energy_meV_per_magnetic_atom": 0}, {"order": "spins opposed in half of the Cr–Cr pairs at 3.86 Å and half at 6.57 Å", "energy_meV_per_magnetic_atom": 11.9}, {"order": "spins opposed in all of the Cr–Cr pairs at 3.86 Å and none at 6.57 Å", "energy_meV_per_magnetic_atom": 27}]}, "ground_state": {"method": "r²SCAN", "program": "dft", "energy_above_hull_meV_per_atom": 12}, "notes_on_the_results": {"notes": ["By their coarse meshes of k-points, the list's energies can be several meV off.", "Spins are parallel out to 3.86 Å, and opposed in all of the Cr–Cr pairs at 6.57 Å and in none at 7.56 Å. The spins form alternating (010) layers, 5.4 Å apart.", "This is the lowest state found from eight collinear starts. The list's distances and energies, per Cr, are from rougher runs with fewer k-points, on the structure relaxed from parallel spins. With the full k-points, and relaxed only where that promised a gain, this state lies 4.4 meV per Cr below parallel spins. Relaxing this order promised next to no gain, so its structure is the one to which the parallel start relaxed. The list leaves out further states, from +31 up.", "Calculated moments can open a gap as narrow as this crystal's in one that is really a metal, as r²SCAN's do in TaSe₂, though a real gap may also be wider."]}}